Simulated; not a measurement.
{"formula": "Mg2Sn3O8", "space_group": "C2/m", "property": "dielectric response", "method": {"name": "r²SCAN perturbation theory, at 0 K", "program": "dft", "known_error": "In our tests against measurements, in r²SCAN, electronic permittivities of main-group and closed-shell compounds were typically 4% too high (65 crystals), and static ones under 20 were 4% off (85, mostly measured at room temperature)."}, "notes": ["The indices and the reflectance, at normal incidence, hold well below the gap and above the vibrations, and the polarisability is by Clausius and Mossotti's relation. A single permittivity is a mean over directions, and the single index and the reflectance follow from the mean electronic permittivity. The principal indices are listed lowest first, and the birefringence is their spread.", "Tensors have x along a and y in the plane of a and b, and a Born tensor is that of the atom at its site's listed position, with a row for each direction of the field. An element's sites are numbered in the structure's order.", "The listed frequencies are harmonic, at Γ and transverse, with each degenerate set given once. Stability away from Γ wasn't calculated.", "The values leave out spin–orbit coupling.", "The remaining notes are on the crystal's structure and ground state.", "The gap in r²SCAN is typically 20 to 30% too narrow, by our tests."], "structure": {"cell": {"a": 10.017, "b": 6.127, "c": 5.353, "beta": 100.27}, "sites": [["Mg", "4i", 0.2951, 0, 0.9226], ["Sn", "2a", 0, 0, 0], ["Sn", "4h", 0, 0.2576, 0.5], ["O", "4i", 0.1046, 0, 0.364], ["O", "4i", 0.3946, 0, 0.6333], ["O", "8j", 0.124, 0.2271, 0.8625]], "relaxed_in": "r²SCAN", "starting_structure": "a calculated one from the Materials Project"}, "values": {"static_permittivity": 8.99, "electronic_permittivity": 3.43, "ionic_permittivity": 5.56, "refractive_index": 1.85, "principal_refractive_indices": [1.75, 1.896, 1.908], "birefringence": 0.158, "reflectance_below_the_gap": 0.089, "electronic_polarisability_Å3_per_formula_unit": 17.3, "static_permittivity_tensor": [[8.05, 0, 0.93], [0, 9.08, 0], [0.93, 0, 9.83]], "electronic_permittivity_tensor": [[3.08, 0, -0.09], [0, 3.6, 0], [-0.09, 0, 3.63]], "born_charges_e": [{"site": "Mg", "mean": 2.21, "tensor": [[2.53, 0, 0.08], [0, 2.09, 0], [0.15, 0, 2.0]]}, {"site": "Sn1", "mean": 3.61, "tensor": [[2.87, 0, -0.79], [0, 3.64, 0], [-0.75, 0, 4.32]]}, {"site": "Sn2", "mean": 3.69, "tensor": [[2.51, 0, 0.02], [0, 4.45, 0], [-0.05, 0, 4.09]]}, {"site": "O1", "mean": -1.93, "tensor": [[-1.35, 0, 0.14], [0, -2.11, 0], [0.29, 0, -2.32]]}, {"site": "O2", "mean": -1.87, "tensor": [[-1.64, 0, 0.44], [0, -2.31, 0], [0.34, 0, -1.65]]}, {"site": "O3", "mean": -1.95, "tensor": [[-1.74, -0.21, -0.14], [-0.23, -1.97, 0.17], [-0.17, 0.11, -2.14]]}], "infrared_active_frequencies_cm-1": [146, 166, 228, 232, 262, 305, 327, 351, 396, 416, 419, 458, 482, 514, 540, 591, 598, 613], "permittivity_that_each_adds": [0.07, 0.01, 0.48, 0.03, 1.04, 0.05, 0.6, 0.36, 0.49, 0.35, 0.57, 0.81, 0.4, 0.0, 0.05, 0.02, 0.02, 0.2], "other_optical_frequencies_cm-1": [121, 182, 205, 262, 267, 277, 330, 357, 390, 407, 414, 475, 495, 521, 587, 593, 611, 684], "highest_polar_longitudinal_frequency_cm-1": 712}, "ground_state": {"method": "r²SCAN", "program": "dft", "energy_above_hull_meV_per_atom": 90, "magnetic_order": "none"}, "notes_on_the_results": {"notes": ["Of the 5.56 that the ions add to the mean permittivity, 1.04 comes from the vibration at 262 cm⁻¹ (kinetic energy 68% O, 20% Mg and 12% Sn), 0.81 from that at 458 cm⁻¹ (87% O and 12% Sn) and 0.60 from that at 327 cm⁻¹ (85% O and 13% Mg). The lowest vibration that adds 0.1 or more is at 228 cm⁻¹ (53% Mg and 40% Sn), and adds 0.48. The polar vibrations' mean frequency, weighted by what each adds and taken over inverse squares, is 335 cm⁻¹. That leaves out those under 228 cm⁻¹, which together add only 0.08.", "The lowest optical vibration's kinetic energy is 91% Sn, and the highest one's 94% O.", "The structure's symmetry forbids piezoelectricity.", "The remaining notes are on the crystal's structure and ground state.", "Another structure of this formula, one from the Materials Project in space group P6_3mc, lies 24 meV per atom below the crystal."]}, "run_times": {"this_property": ["r²SCAN DFPT Γ-point phonons, permittivity and Born charges with their ground state (13 atoms, 60 k-points, further k-points of its own for the field's response): 23 s on 16 vCPUs (AMD EPYC)."]}}